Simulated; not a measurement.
{"formula": "MgZnSe2", "space_group": "P-4m2", "property": "a dopant's or impurity's charge states, levels and formation energy", "of": {"defect": "interstitial Ag"}, "series": ["Guests between the atoms in MgZnSe2 (P-4m2)", "Ag between the atoms in different crystals"], "results": {"r²SCAN+rVV10": {"method": {"name": "r²SCAN+rVV10 supercell at one k-point, searched from several starting structures in PBEsol, corrected for its size, and set against HSE06's band edges, with the energies of the states that are stable or nearly so from a larger supercell of 96 atoms", "program": "VASP 6.6.1 for the supercells and the alignment of the band edges, and our DFT code for the host's permittivities, gap in HSE06 and competing phases, with our own scripts for the search, the relaxations and the size correction", "known_error": "As it's run here, against 10 measured levels of interstitials (all in Si or Ge), this method was 0.08 eV off on average, or 7% of the gap (18% at worst), where guessing mid-gap is 27% off. Any that it didn't find in the gap (2) count as at its edge. That passed our mark. As it's run here, against 33 measured levels of 4d and 5d metals on a site (21 in Si or Ge), this method was 0.18 eV off on average, or 14% of the gap (35% at worst), and mostly too high, where guessing mid-gap is 26% off. Any that it didn't find in the gap (5) count as at its edge. That passed our mark. The tests of the method as it's run here weren't blind: the calculation, and our rules for which values count, were refined after results on those cases had been seen, though nothing was fitted to them. Formation energies were checked only for 8 interstitial 3d metals in Si, and were 0.43 eV (16%) from measured ones on average, and mostly too low.", "formation_energies": "They are VASP's, all lowered by 0.03 eV, which is our DFT code's difference from it on single points at a charge of +1, each with its own elements. That is because VASP's PAW files here are lighter."}, "values": {"host_band_gap_in_HSE06_eV": 2.94, "stable_charges": [1, -1], "further_charges_may_be_stable": true, "transition_levels": [{"charges": "+1/-1", "above_valence_band_eV": 2.82, "below_conduction_band_eV": 0.12}], "formation_energy_with_fermi_level_at_valence_band_top_eV": {"+2": 0.52, "+1": -0.14, "-1": 5.5}, "formation_energy_with_fermi_level_in_mid_gap_eV": 1.33, "growth_for_these_energies": {"favours_the_defect": "most", "chemical_potentials_from_elements_at_0_K_eV": {"Ag": 0.0}, "in_equilibrium_with": ["elemental Ag"]}}, "bader_charges": {"method": "Bader's partition of r²SCAN+rVV10's density in our DFT code, on VASP's structures and spins, in units of e. They are usually much smaller than formal charges.", "by_the_cell's_charge": {"+1": {"guest": 0.1, "nearest_neighbours": [{"element": "Mg", "count": 4, "mean_charge": 1.65, "in_the_perfect_crystal": 1.64}, {"element": "Zn", "count": 2, "mean_charge": 0.85, "in_the_perfect_crystal": 0.85}, {"element": "Se", "count": 4, "mean_charge": -1.16, "in_the_perfect_crystal": -1.25}]}, "−1": {"guest": 0.24, "nearest_neighbours": [{"element": "Zn", "count": 1, "mean_charge": -0.16, "in_the_perfect_crystal": 0.85}, {"element": "Se", "count": 3, "mean_charge": -1.2, "in_the_perfect_crystal": -1.25}]}}}, "second_code": {"method": "Our DFT code repeated the stable states in r²SCAN+rVV10 as single points on VASP's structures and spins, with its own PAW files and its own energies of the elements. It then searched each for a lower electronic state, with the spin free and the atoms held. The structures, the band edges, any change in a larger supercell and any hydrogen-like estimate are taken from the first calculation, so those aren't checked.", "levels_above_valence_band": {"(+1/−1)": {"VASP_eV": 2.82, "dft_eV": 2.84, "difference_as_percent_of_the_gap": 0.5}}, "formation_energy_from_the_elements_in_mid_gap": {"VASP_eV": 1.36, "dft_eV": 1.33, "difference_as_percent": -2.2}, "search_by_charge": {"+1": "It found no state more than 0.05 eV lower.", "−1": "It found no state more than 0.05 eV lower."}}}, "HSE06": {"method": {"name": "HSE06 supercell at one k-point, with the atoms relaxed from where r²SCAN+rVV10 left them after a search in PBEsol, and corrected for its size, with r²SCAN+rVV10's changes of energy in a larger supercell of 96 atoms", "program": "Our DFT code, after the semilocal runs in VASP 6.6.1, with our own scripts for the search, the relaxations and the size correction", "known_error": "As it's run here, against 9 measured levels of interstitials (all in Si or Ge), this method was 0.13 eV off on average, or 12% of the gap (28% at worst), where guessing mid-gap is 26% off. Any that it didn't find in the gap (2) count as at its edge. That missed our pass mark, since it lacked over a fifth of the levels. It gave no value for 1 more. As it's run here, against 33 measured levels of 4d and 5d metals on a site (21 in Si or Ge), this method was 0.12 eV off on average, or 10% of the gap (32% at worst), and mostly too high, where guessing mid-gap is 26% off. Any that it didn't find in the gap (6) count as at its edge. That passed our mark. The tests of the method as it's run here weren't blind: the calculation, and our rules for which values count, were refined after results on those cases had been seen, though nothing was fitted to them."}, "values": {"host_band_gap_eV": 2.94, "stable_charges": [1, 0], "transition_levels": [{"charges": "+1/0", "rests_on": "a hydrogen-like model with r²SCAN's band mass", "above_valence_band_eV": 2.9, "below_conduction_band_eV": 0.04, "kind": "shallow donor"}]}}, "DD-RSH-CAM": {"method": {"name": "DD-RSH-CAM supercell at one k-point, with the atoms relaxed from where r²SCAN+rVV10 left them after a search in PBEsol, and corrected for its size, with r²SCAN+rVV10's changes of energy in a larger supercell of 96 atoms", "program": "Our DFT code, after the semilocal runs in VASP 6.6.1, with our own scripts for the search, the relaxations and the size correction", "known_error": "As it's run here, against 9 measured levels of interstitials (all in Si or Ge), this method was 0.23 eV off on average, or 20% of the gap (54% at worst), and mostly too high, where guessing mid-gap is 26% off. Any that it didn't find in the gap (2) count as at its edge. That missed our pass mark, since it lacked over a fifth of the levels. It gave no value for 1 more. As it's run here, against 31 measured levels of 4d and 5d metals on a site (21 in Si or Ge), this method was 0.17 eV off on average, or 13% of the gap (32% at worst), and mostly too high, where guessing mid-gap is 25% off. Any that it didn't find in the gap (6) count as at its edge. That passed our mark. It gave no value for 2 more. The tests of the method as it's run here weren't blind: the calculation, and our rules for which values count, were refined after results on those cases had been seen, though nothing was fitted to them."}, "values": {"host_band_gap_eV": 3.75, "stable_charges": [1, -1], "transition_levels": [{"charges": "+1/-1", "above_valence_band_eV": 3.53, "below_conduction_band_eV": 0.23}]}}}, "agreement": "The functionals r²SCAN+rVV10, HSE06 and DD-RSH-CAM agree that this defect can turn positive (a donor level), but not on whether it can also turn negative (an acceptor level): in r²SCAN+rVV10 and DD-RSH-CAM it is stable at a charge of +1 and −1; in HSE06 at +1 and 0. A level counts here however deep it is, and needn't dope the crystal. Further charges may be stable in r²SCAN+rVV10. The one level that can be compared is (+1/−1): r²SCAN+rVV10 and DD-RSH-CAM put it 96% and 94% of the way up their gaps, and differ by 2% of the gap. These results aren't independent: the hybrids start from r²SCAN+rVV10's structures and spins, or from each other's, and try no other charge, and r²SCAN+rVV10 takes HSE06's band edges.", "formation_energy_from_the_elements_in_mid_gap": {"about": "The guest comes from its element at 0 K, and any atom that it replaces returns to its own, so no compound limits their chemical potentials. The Fermi level is in the middle of HSE06's gap, and each method has its own lowest charge there. The elements have r²SCAN's structures and magnetic orders in each method, but for weak moments and moves worth under 0.05 eV, and any change that r²SCAN found in a larger supercell is added in each. Unless it's noted otherwise, the r²SCAN and rev-vdW-DF2 values are VASP's, shifted by our DFT code's difference from it on single points in r²SCAN. The HSE06 value comes from the same code and supercells as its levels, with no dispersion forces. The rev-vdW-DF2 value comes from single points in VASP on r²SCAN's structures and spins, at each charge within 0.5 eV of the lowest in r²SCAN. HSE06's and rev-vdW-DF2's formation energies haven't been checked against measurements.", "r²SCAN+rVV10": {"program": "VASP, shifted towards our DFT code", "charge": 1, "energy_eV": 1.33}, "HSE06": {"program": "our DFT code", "charge": 1, "energy_eV": 1.23, "by_charge_with_fermi_level_at_valence_band_top_eV": {"+1": -0.24}}, "rev-vdW-DF2": {"program": "VASP, shifted towards our DFT code", "charge": 1, "energy_eV": 1.32}, "agreement": {"on_the_sign": "they agree", "spread_eV": 0.1, "spread_as_percent_of_the_mean_size": 8}}, "explaining_quantities": {"about": "These are for the first supercell, and the charges that came out stable, except those whose energy is only an estimate. Each functional relaxes from the last one's structure, and stops once it's predicted to gain under 8 meV more (16 in r²SCAN, after its first step), so distances may be a few hundredths of an Å off its own minimum, or still the last one's. One k-point can split bonds that should be equal, by as much as 6% for a soft centre in a narrow gap, and so a splitting of that size doesn't show a real distortion. A guest's move off its site may be false too. Orbitals are Kohn–Sham ones at the supercell's one k-point, which misses the band edges, and count from that functional's own valence-band top with no correction for the cell's charge, so they aren't transition levels. The nearest atoms needn't all be bonded.", "host_band_edges_on_r²SCAN+rVV10's_structure_with_the_mean_potentials_aligned": {"r²SCAN+rVV10": {"valence_band_top_eV": 0.0, "conduction_band_bottom_eV": 2.42}, "HSE06": {"valence_band_top_eV": -0.35, "conduction_band_bottom_eV": 2.6}}, "host_static_permittivity_in_r²SCAN_principal_values": [7.8, 8.1, 8.1], "r²SCAN+rVV10": {"moments_and_shares": "within VASP's atomic spheres", "by_charge": {"+1": {"no_atom_moved_in_this_functional": true, "nearest_atoms_Å": {"Se": [2.63, 2.63, 2.63, 2.63], "Zn": [2.95, 2.96], "Mg": [2.95, 2.96, 2.97, 2.97]}, "largest_move_of_a_host_atom_Å": 0.17, "the_cell's_moment_μB": 0, "highest_filled_orbital": {"eV": -0.22, "percent_on_the_guest": 7}, "lowest_empty_orbital": {"eV": 2.94, "percent_on_the_guest": 18}}, "-1": {"nearest_atoms_Å": {"Se": [2.52, 2.62, 2.66], "Zn": [2.59]}, "largest_move_of_a_host_atom_Å": 1.94, "the_cell's_moment_μB": 0, "highest_filled_orbital": {"eV": 1.81, "percent_on_the_guest": 3}, "lowest_empty_orbital": {"eV": 3.48, "percent_on_the_guest": 2}}}}, "HSE06": {"moments_and_shares": "Hirshfeld's and Voronoi's, in our DFT code", "by_charge": {"+1": {"nearest_atoms_Å": {"Se": [2.63, 2.64, 2.64, 2.64], "Zn": [2.96, 2.98], "Mg": [2.96, 2.97, 2.98, 2.98]}, "largest_move_of_a_host_atom_Å": 0.18, "the_cell's_moment_μB": 0, "highest_filled_orbital": {"eV": -0.24, "percent_on_the_guest": 4}, "lowest_empty_orbital": {"eV": 3.56, "percent_on_the_guest": 15}}}}, "DD-RSH-CAM": {"moments_and_shares": "Hirshfeld's and Voronoi's, in our DFT code", "by_charge": {"+1": {"nearest_atoms_Å": {"Se": [2.63, 2.63, 2.63, 2.63], "Mg": [2.97, 2.97, 2.98, 2.99], "Zn": [2.97, 2.99]}, "largest_move_of_a_host_atom_Å": 0.17, "the_cell's_moment_μB": 0, "highest_filled_orbital": {"eV": -0.26, "percent_on_the_guest": 3}, "lowest_empty_orbital": {"eV": 4.39, "percent_on_the_guest": 15}}, "-1": {"nearest_atoms_Å": {"Se": [2.5, 2.63, 2.67], "Zn": [2.61]}, "largest_move_of_a_host_atom_Å": 1.92, "the_cell's_moment_μB": 0, "highest_filled_orbital": {"eV": 2.39, "percent_on_the_guest": 1}, "lowest_empty_orbital": {"eV": 4.87, "percent_on_the_guest": 2}}}}}, "structure": {"host": {"relaxed_in": "r²SCAN+rVV10", "relaxed_by": "our DFT code", "cell": {"a": 4.081, "c": 5.816}, "sites": [["Mg", "1a", 0, 0, 0], ["Zn", "1c", 0.5, 0.5, 0.5], ["Se", "2g", 0, 0.5, 0.2628]], "starting_structure": "an ordered model of a disordered alloy, made by putting other elements into a structure from the Materials Project or the Crystallography Open Database and relaxing it with the learned potential PET-OMat"}, "defect_in_r²SCAN+rVV10": {"supercell_vectors_Å": [[-4.081, -8.161, -5.816], [4.081, -8.161, 5.816], [-8.161, 4.081, 5.816]], "the_16_nearest_atoms_from_the_guest_by_charge_Å": {"+1": [["Se", -2.12, 0.0, 1.55], ["Se", -0.01, 2.11, -1.57], ["Se", 0.0, -2.11, -1.57], ["Se", 2.12, 0.0, 1.56], ["Zn", 0.0, 0.0, 2.95], ["Mg", 2.09, -2.09, -0.01], ["Mg", 2.09, 2.09, -0.01], ["Zn", -0.01, 0.0, -2.96], ["Mg", -2.1, -2.09, -0.01], ["Mg", -2.11, 2.1, -0.01], ["Se", 0.0, 2.05, 4.28], ["Se", -0.01, -2.04, 4.28], ["Se", -2.05, 0.0, -4.29], ["Se", 2.04, 0.01, -4.3], ["Se", 2.01, 4.1, 1.53], ["Se", 2.03, -4.09, 1.53]], "-1": [["Se", -0.13, 1.52, 2.0], ["Zn", -0.08, -2.51, -0.65], ["Se", 2.24, -0.81, -1.09], ["Se", -2.32, -0.78, -1.06], ["Zn", -0.08, 3.36, 0.42], ["Se", -0.01, -2.93, 1.85], ["Mg", -2.09, 1.21, -2.55], ["Mg", 2.05, 1.17, -2.61], ["Se", 1.87, 3.19, -1.08], ["Se", -2.1, 3.23, -0.99], ["Mg", 1.97, 1.22, 3.32], ["Mg", -2.24, 1.22, 3.32], ["Zn", 4.1, -0.79, 0.43], ["Se", -0.04, 1.13, -4.07], ["Mg", 1.73, -2.93, -2.52], ["Mg", -1.91, -2.89, -2.53]]}}}, "notes": {"on all the methods": ["Charges from +3 to −3 were calculated, in a supercell of 48 atoms whose images lie 10.8 Å apart. There, at one mean-value k-point, away from Γ, VASP relaxed 126 defect structures with PBEsol, and then, with r²SCAN+rVV10, the best at each charge that the defect held. A relaxation stops, often at its first step in the second functional, once it is predicted to gain under 4 meV more in the first or 8 meV in the second (16 after its first step), and that gain is counted. One that runs out of steps may have up to 50 meV left. The size correction (after Kumagai and Oba) uses a static permittivity of 7.8 to 8.1 by axis. Of the structures in PBEsol, 84 began from random places, at charges of +2, +1, 0 and −1, and five of these came to no usable end. An earlier best structure at each such charge was also relaxed further in PBEsol, towards a tolerance of 0.2 meV. Where PBEsol left other forms near the best there, the lowest few were relaxed in r²SCAN+rVV10 too. Last, five in PBEsol began from the best structure of a nearby charge. That stage, with its finds carried to nearby charges, lowered the first supercell's own state by 0.37 eV at −1.", "Only its likeliest places and some random ones were calculated, so a lower one may have been missed.", "A guest that takes a host atom's site, and leaves that atom between the others, can count as this defect too, but the search often misses such forms. The values aren't compared with those of the two as separate defects, which may cost less.", "Only the nearest neighbours are listed, so longer bonds may be left out.", "Every value leaves out spin–orbit coupling, which in r²SCAN+rVV10 narrows the host's gap by 0.12 eV (5%).", "The host was relaxed with its symmetry kept. On a coarser k-mesh that both codes took, VASP's gap with the supercell's PAW files differs from our DFT code's in HSE06 by −0.015 eV (−0.5%), and in DD-RSH-CAM by −0.023 eV (−0.6%).", "DD-RSH-CAM's share of exact exchange comes from the electronic permittivity in r²SCAN, and wasn't made self-consistent. Fitted to the screening in the random-phase approximation on r²SCAN's bands, its inverse range is 1.19 Å⁻¹.", "The search can still miss a lower structure. In 91 settled defects of a random sample, twelve further random starting structures at each charge that they held lowered the least energy at some Fermi level by over 0.1 eV in 11, in r²SCAN's first supercell. The median of those falls was 0.4 eV (17% of the gap), and the largest 1.9 eV. Counting unstable charges too, 27 of 424 states fell by over 0.1 eV. This record's search had one more round than was tested there, and how often that still misses a structure wasn't measured.", "At a charge of −1, the search's last stage replaced its earlier state, for a gain of under 0.5 eV. That earlier state could still be the lower in a larger supercell or a hybrid.", "To scale any error here, 0.1 eV is 3.4% of this crystal's gap in HSE06. The tests and other runs of ours that the methods' notes cite mostly used earlier builds of the programs."], "on r²SCAN+rVV10": ["Aligned by the mean electrostatic potential, HSE06's valence-band top lies 0.35 eV below r²SCAN+rVV10's, and its conduction-band bottom 0.18 eV above r²SCAN+rVV10's, whose gap is 2.42 eV with the supercell's settings. Unless it is said below, a deep level stays put while those edges move, so its depth changes by that edge's shift.", "With r²SCAN+rVV10, VASP also relaxed the states that are stable or nearly so in a larger supercell, of 96 atoms whose images lie 14.2 Å apart, and corrected them likewise. That changed their energies by −0.01 eV at +1 and −0.03 eV at −1. One more state was run in that cell, but at a charge of 0, a carrier that was held in the first cell didn't stay localised there by our test, which can be too strict, so its energy is less sure. The results include those changes, while the structures are the first cell's. Any other charge takes the change of the nearest one that was repeated. Counting from the valence-band top, the first cell alone gave (+1/−1) at 2.83 eV.", "The level (+1/−1) takes more than one electron at once, but there the charge 0 lies 0.08 eV higher by a hydrogen-like estimate, so near that a negative U isn't shown.", "At a charge of +1, it has 4 Se at 2.63 Å, 4 Mg at 2.96 Å and 2 Zn at 2.95 Å. At a charge of −1, it has 3 Se at 2.52 to 2.66 Å and 1 Zn at 2.59 Å, and one Zn atom has moved 1.9 Å away from it.", "Where Ag has a partly filled d or f shell, its levels are less sure, since r²SCAN misplaces such a shell.", "With the Fermi level at the valence-band top, the formation energy is 1.46 eV at a charge of +3, 9.76 eV at −2 and 13.44 eV at −3. By these runs those charges are never stable, and in a larger cell the defect may not keep them.", "With the Fermi level less than 0.14 eV above the valence-band top its energy is below zero, so it would form until it had pushed the Fermi level back.", "At a charge of +2, where it isn't stable, the last carriers may be the band's own, which only so small a cell holds near the defect. HSE06 often makes so wide a gap too narrow, by a few tenths of an eV or, in the widest, by over 2 eV, so levels may lie further from one edge or both than is given, and one just inside the true gap may be missed. The edges' error also passes into the formation energies of charged states, and of those with a shallow or localised carrier.", "The chemical potentials rest on energies at 0 K in r²SCAN+rVV10, by our DFT code, of the elements, the host and any competing phases, each relaxed within its symmetry and searched for lower magnetic states in small cells. Those phases were picked from lists of known and predicted crystals by earlier calculations and learned potentials' estimates, so one may have been missed. Unmeasured cells that seem to be only the host with a little of the guest weren't counted."], "on HSE06": ["Our DFT code then relaxed the perfect cell and seven of the defect's structures in HSE06, on the same lattice but without dispersion forces. The perfect cell's atoms moved by up to 0.01 Å, which gained 0.00 eV, and the defect's structures were given the same moves beforehand. The valence-band top and the gap of 2.94 eV are HSE06's by our DFT code for the crystal's own cell, whose atoms were relaxed likewise, but on a k-mesh and with its symmetry kept. That hardly changed the gap.", "At each structure's end our DFT code searched for a lower electronic state, with the net spin free. The atoms were held in that search, so it can miss a state that is lower only once they have moved. At a charge of +3 it found a state 0.08 eV lower, with a net moment of 2.0 μB, which isn't counted, since a carrier is in a band or a wide orbital there, which gains too much by exchange with itself in so small a cell.", "With r²SCAN+rVV10, VASP also relaxed the states that are stable or nearly so in a larger supercell, of 96 atoms whose images lie 14.2 Å apart, and corrected them likewise. That changed their energies by −0.01 eV at +1 and −0.03 eV at −1. One more state was run in that cell, but at a charge of 0, a carrier that was held in the first cell didn't stay localised there by our test, which can be too strict, so its energy is less sure. HSE06 wasn't run in that cell, and its energies at those charges are given the same changes. Any other charge takes the change of the nearest one that was repeated.", "As the Fermi level rises through the gap, the defect's charge goes from +1 to 0. (+1/0) is shallow: no deeper state of its electron was found, and a hydrogen-like model with a calculated band mass of 0.18 free-electron masses binds it by roughly 0.038 eV. No negative state was found to be stable in the gap (though the crossing (+1/−1) lies only 0.01 eV inside the conduction band).", "Counting from the valence-band top, the study from r²SCAN+rVV10's energies, in the same gap, has (+1/−1) at 2.82 eV.", "At a charge of +1, it has 4 Se at 2.64 Å, 4 Mg at 2.97 Å and 2 Zn at 2.97 Å.", "At a charge of −1 it can rearrange, but the best such structure that was found misses being stable by 0.06 eV where it comes nearest: it has 3 Se at 2.50 to 2.66 Å and 1 Zn at 2.61 Å, and one Zn atom has moved 1.9 Å away from it.", "The defect's own relaxation in HSE06 gained 0.01 eV at +3, 0.02 eV at +2, 0.00 eV at +1, 0.00 eV at 0, 0.01 eV at −1, 0.01 eV at −2 and 0.02 eV at −3.", "Where Ag has a partly filled d or f shell, its levels are less sure, since its starting structures and spins come from semilocal functionals, and a hybrid too can misplace such a shell.", "A shallow level's depth isn't the hybrid's own, since the model takes the mass and permittivity that the study in r²SCAN used. HSE06 often makes so wide a gap too narrow, by a few tenths of an eV or, in the widest, by over 2 eV, so levels may lie further from one edge or both than is given, and one just inside the true gap may be missed."], "on DD-RSH-CAM": ["Our DFT code then relaxed the perfect cell and seven of the defect's structures in DD-RSH-CAM, on the same lattice but without dispersion forces. The perfect cell's atoms moved by up to 0.02 Å, which gained 0.04 eV, and the defect's structures were given the same moves beforehand. The valence-band top and the gap of 3.75 eV are DD-RSH-CAM's by our DFT code for the crystal's own cell, whose atoms were relaxed likewise, but on a k-mesh and with its symmetry kept. That widened the gap by 0.01 eV. DD-RSH-CAM's share of exact exchange falls from 100% at short range to 19% at long range, which is the inverse of the crystal's electronic permittivity, and is half way between at 0.4 Å.", "At each structure's end our DFT code searched for a lower electronic state, with the net spin free. The atoms were held in that search, so it can miss a state that is lower only once they have moved. For the states that count it found none more than 0.03 eV lower.", "With r²SCAN+rVV10, VASP also relaxed the states that are stable or nearly so in a larger supercell, of 96 atoms whose images lie 14.2 Å apart, and corrected them likewise. That changed their energies by −0.01 eV at +1 and −0.03 eV at −1. One more state was run in that cell, but at a charge of 0, a carrier that was held in the first cell didn't stay localised there by our test, which can be too strict, so its energy is less sure. DD-RSH-CAM wasn't run in that cell, and its energies at those charges are given the same changes. Any other charge takes the change of the nearest one that was repeated.", "As the Fermi level rises through the gap, the defect's charge goes from +1 to −1. (+1/−1) lies 3.53 eV above the valence-band top and 0.23 eV below the conduction-band bottom. It takes more than one electron at once (negative U), and there the charge 0 lies 0.15 eV higher.", "Counting from the valence-band top, the study from r²SCAN+rVV10's energies, in HSE06's gap of 2.9 eV, has (+1/−1) at 2.82 eV. That puts (+1/−1) 0.12 eV below HSE06's conduction-band bottom.", "At a charge of +1, it has 4 Se at 2.63 Å, 4 Mg at 2.98 Å and 2 Zn at 2.98 Å. At a charge of −1, it has 3 Se at 2.50 to 2.67 Å and 1 Zn at 2.61 Å, and one Zn atom has moved 1.9 Å away from it.", "In DD-RSH-CAM some of the charge is in a band at a charge of +3, so that state is left out.", "The defect's own relaxation in DD-RSH-CAM gained 0.03 eV at +2, 0.01 eV at +1, 0.01 eV at 0, 0.02 eV at −1, 0.03 eV at −2 and 0.04 eV at −3.", "The following capture's numbers are only for information, and aren't settled, since one of its two states isn't counted as stable. At a charge of −1 the defect can capture a hole from the valence-band top, which frees 3.37 eV. The atoms then rearrange, by 32.8 amu^½ Å in mass-weighted distance, and give 0.57 eV to phonons, so the emission peaks at 2.80 eV. Of that relaxation, 0.10 eV is the correction for the cell's size, mostly for the ions' polarisation beyond it. The motion and its forces are only those within the cell. An atom moves by 1.5 Å or more, even to the nearest copy of the final structure. Any error in DD-RSH-CAM's gap passes into these energies. So this capture's relaxation probably includes a step from one well to another, which one pair of parabolas doesn't describe, and no phonon energy, Huang–Rhys factor, barrier or width is given. This capture is at the level (0/−1), 3.37 eV above the valence-band top and 0.38 eV below the conduction-band bottom. That isn't among the levels above, since the state at a charge of 0 misses being stable by 0.15 eV where it comes nearest. In that state, with one unpaired electron, it has 4 Se at 2.71 to 2.74 Å, 4 Mg at 2.87 to 2.91 Å and 2 Zn at 2.89 Å.", "Where Ag has a partly filled d or f shell, its levels are less sure, since its starting structures and spins come from semilocal functionals, and a hybrid too can misplace such a shell."]}, "run_times": ["HSE06 single point, with a search for lower states, in our DFT code (48 atoms): 198 s on 8 vCPUs (Intel Xeon).", "HSE06 relaxation, with a search for lower states, in our DFT code, 8 runs (48 to 49 atoms): 113 to 1,399 s each on 8 vCPUs (AMD EPYC, Intel Xeon).", "HSE06 band edges of the host in our DFT code, 2 runs (4 atoms): 7 to 9 s each on 16 vCPUs (AMD EPYC).", "HSE06 relaxation of the host's own cell in our DFT code (4 atoms): 27 s on 8 vCPUs (Intel Xeon).", "DD-RSH-CAM single point, with a search for lower states, in our DFT code, 2 runs (48 to 49 atoms): 247 to 698 s each on 8 vCPUs (AMD EPYC, Intel Xeon).", "DD-RSH-CAM relaxation, with a search for lower states, in our DFT code, 9 runs (48 to 49 atoms): 201 to 4,906 s each on 8 vCPUs (AMD EPYC, Intel Xeon).", "DD-RSH-CAM band edges of the host in our DFT code, 2 runs (4 atoms): 10 to 18 s each on 16 vCPUs (AMD EPYC).", "DD-RSH-CAM relaxation of the host's own cell in our DFT code (4 atoms): 16 s on 8 vCPUs (Intel Xeon).", "HSE06 single point of a reference in our DFT code (1 atoms): 9 s on 8 vCPUs (AMD EPYC).", "r²SCAN+rVV10 single point, with a search for lower states, in our DFT code, 3 runs (48 to 49 atoms): 41 to 48 s each on 8 vCPUs (AMD EPYC).", "r²SCAN+rVV10 single point of a reference in our DFT code (1 atoms): 4 s on 8 vCPUs (AMD EPYC)."]}